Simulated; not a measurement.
{"formula": "GaAl2Sb3", "space_group": "Cc", "property": "point defect", "of": {"defect": "interstitial Sb"}, "method": {"name": "HSE06 supercell at one k-point, with the atoms held where r²SCAN+rVV10 left them after a search in PBEsol, and corrected for its size", "program": "VASP 6.6.1, with our DFT code for the band gap and the permittivities, and pydefect 0.10.1 for the correction", "known_error": "This sort of defect wasn't checked systematically, but donors' levels deeper than 0.1 eV were 0.3 eV from measured ones on average, and anion vacancies' 0.5 eV."}, "notes": ["Charges from +1 to −3 were calculated, in a supercell of 48 atoms whose images lie 11.5 Å apart. There, at one mean-value k-point, away from Γ, VASP relaxed 17 defect structures with PBEsol, and then, with r²SCAN+rVV10, the best at each charge that the defect held. A relaxation stops, often at its first step in the second functional, once it is predicted to gain under 4 meV more in the first or 8 meV in the second, and that gain is counted. One that runs out of steps may have up to 50 meV left. The size correction (after Kumagai and Oba) uses a static permittivity of 12.7 to 12.8 by axis.", "Each charge's spin was chosen in PBEsol, at a k-point that splits degenerate levels, so a higher one may be the true one. Only its likeliest places were calculated, so a lower one may have been missed. Only the nearest neighbours are listed, so longer bonds may be left out.", "The remaining notes are on the crystal's structure and ground state.", "The gap in r²SCAN+rVV10 is typically 20 to 30% too narrow, by our tests.", "With spin–orbit coupling a gap in r²SCAN+rVV10 is usually too narrow, so it needn't be nearer the real one than the gap without."], "caution": "Some of these results are doubtful; see the notes after them.", "values": {"host_band_gap_eV": 1.58, "stable_charges": null, "transition_levels": [{"charges": "+1/0", "above_valence_band_eV": 0.34, "below_conduction_band_eV": 1.25}, {"charges": "0/-1", "above_valence_band_eV": 0.69, "below_conduction_band_eV": 0.89}]}, "structure": {"cell": {"a": 7.518, "b": 13.024, "c": 7.519, "beta": 109.38}, "sites": [["Ga", "4a", 0, 0.0828, 0], ["Al", "4a", -0.0003, 0.2496, 0.5], ["Al", "4a", 0.0005, 0.4165, 1.0003], ["Sb", "4a", 0.1244, 0.0826, 0.3736], ["Sb", "4a", 0.1244, 0.2489, 0.8752], ["Sb", "4a", 0.1266, 0.4166, 0.3756]], "relaxed_in": "r²SCAN+rVV10", "starting_structure": "a calculated one from the Alexandria database"}, "ground_state": {"method": "r²SCAN+rVV10", "program": "our DFT code", "energy_above_hull_meV_per_atom": 3, "magnetic_order": "none"}, "notes_on_the_results": {"notes": ["VASP then ran HSE06 on three of the defect's structures and on the perfect cell, with the atoms held. Those are the states that were stable in r²SCAN or might become so, and the hybrid hasn't tested any other charge. The valence-band top is the perfect cell's highest level, moved by r²SCAN's step from its k-point to the true top, and the gap of 1.6 eV is HSE06's by our DFT code. These values leave out spin–orbit coupling, which narrows the ground state's gap by 0.21 eV.", "The study in r²SCAN has these doubts. A separate search, for the crystal's doping limits, found this defect lower, with a formation energy at the valence-band top of 2.86 eV at a charge of +3 and 3.06 eV at +2. So which charges are stable isn't settled, nor is any level or energy that this undercuts. The hybrid ran only on its structures, so a level beside a charge of +3 and +2 isn't settled here either.", "As the Fermi level rises through the gap, the defect's charge seems to go from +1 to 0, then −1. (+1/0) lies 0.34 eV above the valence-band top and 1.25 eV below the conduction-band bottom. (0/−1) lies 0.69 eV above the valence-band top and 0.89 eV below the conduction-band bottom.", "Counting from the valence-band top, the study from r²SCAN+rVV10's energies, in the same gap, has (+1/0) at 0.28 eV; (0/−1) at 0.62 eV.", "At a charge of −1, it has 3 Al at 2.56 to 2.71 Å and 1 Sb at 2.82 Å, and one Sb atom has moved 1.5 Å away from it. At a charge of 0, with one unpaired electron and 59% of the atoms' spin on two Sb, it has 1 Ga at 2.57 Å, 1 Sb at 2.78 Å and 2 Al at 2.88 Å, and one Sb atom has moved 1.5 Å away from it. At a charge of +1, it has 1 Ga at 2.63 Å, 1 Sb at 2.75 Å and 2 Al at 2.85 to 2.96 Å, and one Sb atom has moved 1.5 Å away from it."]}, "run_times": {"this_property": ["Our DFT code, r²SCAN single point, 2 runs (12 atoms): 10 s (3×3×3 k-mesh) and 43 s (5×5×5 k-mesh) on 4 vCPUs.", "Our DFT code, r²SCAN single point with band energies (12 atoms, 3×3×3 k-mesh, bands at 76 k-points): 12 s on 16 vCPUs (Intel Xeon).", "Our DFT code, r²SCAN single point with band energies, 4 runs (12 atoms): from 11 s (3×3×3 k-mesh, bands at 9 k-points) to 20 s (4×4×4 k-mesh, bands at 4 k-points) on 4 vCPUs (AMD EPYC), summing to 67 s.", "Our DFT code, HSE06 single point with band energies (12 atoms, 36 k-points, bands at 2 k-points): 2.2 min on 16 vCPUs (AMD EPYC).", "Our DFT code, r²SCAN DFPT Γ-point phonons, permittivity and Born charges with their ground state (12 atoms, 4×4×4 k-mesh, 6×6×6 k-mesh for the density and further k-points of its own for the field's response): 4.3 min on 16 vCPUs (AMD EPYC).", "pydefect, finite-size charge corrections, 21 runs: 2 to 3 s each on 4 vCPUs, summing to 47 s.", "Its runs, timed or not, include those on the perfect crystal, and the semilocal search for the defect's structures."]}}